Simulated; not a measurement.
{"formula": "SrGeO3", "space_group": "P-1", "property": "point defect", "of": {"defect": "N on O's site", "site": ["O", "2i", 0.3148, 0.6288, 0.6745]}, "method": {"name": "HSE06 supercell at one k-point, with the atoms held where r²SCAN left them after a search in PBEsol, and corrected for its size", "program": "VASP 6.6.1, with our DFT code for the band gap and the permittivities, and pydefect 0.10.1 for the correction"}, "notes": ["Charges from +3 to −1 were calculated, in a supercell of 120 atoms whose images lie 11.7 Å apart. There, at one mean-value k-point, away from Γ, VASP relaxed 22 defect structures with PBEsol, and then, with r²SCAN, the best at each charge that the defect held. A relaxation stops, often at its first step in the second functional, once it is predicted to gain under 4 meV more in the first or 8 meV in the second, and that gain is counted. One that runs out of steps may have up to 50 meV left. The size correction (after Kumagai and Oba) uses a static permittivity of 8.2 to 10.4 by axis. Of three sites it is on the one that is lowest at a charge of −1, by 1.06 and 1.16 eV in PBEsol. Its other charges were started only there, and on another site its levels may differ. Of the 18 sites that O has, only three were calculated.", "Each charge's spin was chosen at a k-point that splits degenerate levels, and in PBEsol unless another came close there, so a higher one may be the true one. Only the nearest neighbours are listed, so longer bonds may be left out.", "The remaining notes are on the crystal's structure and ground state.", "The gap in r²SCAN is typically 20 to 30% too narrow, by our tests."], "caution": "Some of these results are doubtful; see the notes after them.", "values": {"host_band_gap_eV": 5.25, "stable_charges": [3, 1, 0, -1], "transition_levels": [{"charges": "+3/+1", "above_valence_band_eV": 0.94, "below_conduction_band_eV": 4.31}, {"charges": "+1/0", "above_valence_band_eV": 1.87, "below_conduction_band_eV": 3.38}, {"charges": "0/-1", "above_valence_band_eV": 2.31, "below_conduction_band_eV": 2.93}]}, "structure": {"cell": {"a": 8.664, "b": 9.956, "c": 11.178, "alpha": 73.93, "beta": 89.95, "gamma": 77.87}, "sites": [["Sr", "2i", 0.0681, 0.1484, 0.1562], ["Sr", "2i", 0.1011, 0.1488, 0.5155], ["Sr", "2i", 0.2483, 0.4979, 0.0105], ["Sr", "2i", 0.2486, 0.5023, 0.5087], ["Sr", "2i", 0.4153, 0.8501, 0.3371], ["Sr", "2i", 0.4237, 0.8425, 0.9858], ["Ge", "2i", 0.0032, 0.4952, 0.7507], ["Ge", "2i", 0.1056, 0.7909, 0.2165], ["Ge", "2i", 0.2406, 0.2034, 0.861], ["Ge", "2i", 0.2546, 0.7949, 0.7108], ["Ge", "2i", 0.4, 0.2037, 0.359], ["Ge", "2i", 0.4972, 0.5068, 0.7487], ["O", "2i", 0.0037, 0.5866, 0.86], ["O", "2i", 0.0426, 0.4141, 0.4035], ["O", "2i", 0.0774, 0.8963, 0.635], ["O", "2i", 0.0903, 0.1094, 0.8434], ["O", "2i", 0.1234, 0.6265, 0.178], ["O", "2i", 0.1308, 0.7631, 0.3757], ["O", "2i", 0.1849, 0.3684, 0.7403], ["O", "2i", 0.2308, 0.8965, 0.1409], ["O", "2i", 0.2436, 0.76, 0.8708], ["O", "2i", 0.2507, 0.2393, 0.0035], ["O", "2i", 0.2732, 0.1024, 0.3294], ["O", "2i", 0.3148, 0.6288, 0.6745], ["O", "2i", 0.3675, 0.2398, 0.5009], ["O", "2i", 0.3836, 0.3672, 0.2382], ["O", "2i", 0.4015, 0.8937, 0.6467], ["O", "2i", 0.42, 0.0971, 0.8444], ["O", "2i", 0.4539, 0.5865, 0.3588], ["O", "2i", 0.4949, 0.4154, 0.903]], "relaxed_in": "r²SCAN", "starting_structure": "a measured one from the Crystallography Open Database"}, "ground_state": {"method": "r²SCAN", "program": "our DFT code", "energy_above_hull_meV_per_atom": 0, "magnetic_order": "none"}, "notes_on_the_results": {"notes": ["VASP then ran HSE06 on five of the defect's structures and on the perfect cell, with the atoms held. Those are the states that were stable in r²SCAN or might become so, and the hybrid hasn't tested any other charge. The valence-band top is the perfect cell's highest level, moved by r²SCAN's step from its k-point to the true top, and the gap of 5.2 eV is HSE06's by our DFT code.", "As the Fermi level rises through the gap, the defect's charge goes from +3 to +1, then 0, then −1. (+3/+1) lies 0.94 eV above the valence-band top and 4.31 eV below the conduction-band bottom. It takes more than one electron at once (negative U), and there the charge +2 lies 0.29 eV higher. (+1/0) lies 1.87 eV above the valence-band top and 3.38 eV below the conduction-band bottom. (0/−1) lies 2.31 eV above the valence-band top and 2.93 eV below the conduction-band bottom.", "Counting from the valence-band top, the study from r²SCAN's energies, in the same gap, has (+3/+1) at 0.91 eV; (+1/0) at 1.60 eV; (0/−1) at 2.35 eV.", "At a charge of −1, it has 2 Ge at 1.78 to 1.81 Å and 1 Sr at 2.53 Å, where O had 2 Ge at 1.78 to 1.82 Å and 1 Sr at 2.64 Å. At a charge of 0, with one unpaired electron and 81% of the atoms' spin on one N, it has 2 Ge at 1.86 to 1.89 Å and 1 Sr at 2.65 Å, where O had 2 Ge at 1.78 to 1.82 Å and 1 Sr at 2.64 Å. At a charge of +1, it has 1 O at 1.48 Å and 2 Ge at 1.90 to 1.94 Å, where O had 2 Ge at 1.78 to 1.82 Å and 1 Sr at 2.64 Å (of which 1 Sr is now 2.85 Å away), and lies 0.6 Å off the site, and one O atom has moved 1.4 Å towards the defect's site. At a charge of +3, with two unpaired electrons and 85% of the atoms' spin on one N and one O, it has 1 O at 1.24 Å, where O had 2 Ge at 1.78 to 1.82 Å and 1 Sr at 2.64 Å (of which 1 Sr is now 2.84 Å away and 2 Ge are now 1.99 to 2.75 Å away), and lies 0.5 Å off the site, and one O atom has moved 1.9 Å towards the defect's site.", "At a charge of +3, HSE06 leaves a force of 0.8 eV/Å, net of any in the perfect cell, on an atom, so that state might gain up to some tenths of an eV by relaxing.", "In the study in r²SCAN, the last hole at a charge of +3 is bound hardly more deeply, if at all, than one that traps itself in the perfect crystal, which gains 0.95 eV with its self-interaction avoided. So it may belong or pass to the host, and that charge may not be stable. HSE06 often makes so wide a gap too narrow, by a few tenths of an eV or, in the widest, by over 2 eV, so levels may lie further from one edge or both than is given, and one just inside the true gap may be missed."], "on_the_method": {"known_error": "Only two deep acceptors' levels were checked, which were 0.06 and 0.13 eV deeper than measured."}}, "run_times": {"this_property": ["Our DFT code, r²SCAN single point (60 atoms, 12 k-points): 23 s on 4 vCPUs (Intel Xeon 6975P-C).", "Our DFT code, HSE06 single point with band energies (60 atoms, 8 k-points, bands at 1 k-point): 7.6 min on 32 vCPUs (Intel Xeon).", "Our DFT code, r²SCAN single point with band energies (60 atoms, 24 k-points, bands at 4 k-points): 90 s on 4 vCPUs (Intel Xeon 6975P-C).", "Our DFT code, r²SCAN DFPT Γ-point phonons, permittivity and Born charges with their ground state (60 atoms, 12 k-points, further k-points of its own for the field's response): 6.8 min on 16 vCPUs (AMD EPYC).", "pydefect, finite-size charge corrections, 27 runs: 2 to 4 s each on 4 vCPUs, summing to 65 s.", "Its runs, timed or not, include those on the perfect crystal, and the semilocal search for the defect's structures."]}}